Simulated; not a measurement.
{"formula": "La12GaSi5", "space_group": "Immm", "property": "relaxed structure and formation energy", "method": {"name": "r²SCAN", "program": "dft", "known_error": "On alloys and other crystals with few anions or none in our tests, it missed measured formation enthalpies by 0.05 eV per atom and volumes by 1.5% on average. Its competing phases and elements may have used any of our builds. Put on one zero, their energies agreed within 0.13 meV per atom in nine of ten, but about one magnetic run in fifty ended in another state."}, "notes": ["A learned potential took the relaxation's first steps, and DFT finished it. No distortion of lower symmetry was looked for, except any that an order of spins or orbitals brings, so the crystal may be unstable against one.", "The hull is built from a list of measured and predicted phases of these elements, in the same method. Most of those were relaxed by a learned potential and then loosely by DFT, which in a few left the potential's cell as it was.", "The states at the Fermi level are averaged over about 0.1 eV.", "A label such as La1 counts that element's sites, in the structure's order.", "The formation energy is relative to double hcp La, α-Ga and diamond Si.", "Our list of phases has no other structure of this formula, so none was compared."], "structure": {"cell": {"a": 9.924, "b": 10.327, "c": 10.572}, "sites": [["La", "8l", 0, 0.198, 0.2564], ["La", "8m", 0.2874, 0, 0.1766], ["La", "8n", 0.2378, 0.3237, 0], ["Ga", "2a", 0, 0, 0], ["Si", "2c", 0.5, 0.5, 0], ["Si", "4h", 0, 0.38, 0.5], ["Si", "4j", 0.5, 0, 0.3879]], "relaxed_in": "r²SCAN", "before_relaxation": {"source": "a calculated one from the Alexandria database", "space_group": "Immm", "cell": {"a": 9.934, "b": 10.268, "c": 10.522}, "sites": [["La", "8l", 0, 0.1987, 0.2559], ["La", "8m", 0.2885, 0, 0.1765], ["La", "8n", 0.236, 0.3231, 0], ["Ga", "2a", 0, 0, 0], ["Si", "2c", 0.5, 0.5, 0], ["Si", "4h", 0, 0.378, 0.5], ["Si", "4j", 0.5, 0, 0.3869]]}}, "values": {"formation_energy_eV_per_atom": -0.548, "energy_above_hull_meV_per_atom": 38, "cohesive_energy_eV_per_atom": 4.62, "band_gap_eV": 0.0, "states_at_fermi_level_per_eV_per_atom": 0.79, "unenhanced_sommerfeld_coefficient_mJ_per_K2_per_mol_of_atoms": 1.86, "density_g_per_cm3": 5.75, "volume_Å3_per_atom": 30.09, "magnetic_order": "none", "dimensions_of_bonding": 3, "is_polar": false, "nearest_neighbours_Å": {"Si–Si": 2.37, "La–Si": 3.07, "La–Ga": 3.4}, "neighbours": {"La1": "3 Si (1 at 3.19, 1 at 3.29 and 1 at 3.47 Å), 1 Ga at 3.40 Å and 8 La at 3.61 to 3.83 Å", "La2": "3 Si (1 at 3.07 and 2 at 3.08 Å), 1 Ga at 3.41 Å and 9 La at 3.61 to 3.88 Å", "La3": "4 Si (1 at 3.18, 2 at 3.21 and 1 at 3.35 Å), 9 La at 3.64 to 3.88 Å and 1 Ga at 4.09 Å", "Ga": "12 La (4 at 3.40, 4 at 3.41 and 4 at 4.09 Å) [distorted icosahedron]", "Si1": "8 La (4 at 3.18 and 4 at 3.29 Å) [cube]", "Si2 and Si3": "1 Si at 2.37 to 2.48 Å and 8 La at 3.07 to 3.47 Å"}, "lowest_mixture_of_other_formulas": [{"formula": "La5Si3", "space_group": "I4/mcm", "share_of_atoms": 0.741, "formation_energy_eV_per_atom": -0.676, "structure_is_from": "the Materials Project"}, {"formula": "La3Ga", "space_group": "P2_1/c", "share_of_atoms": 0.222, "formation_energy_eV_per_atom": -0.38, "structure_is_from": "our own calculations"}, {"formula": "La", "share_of_atoms": 0.037}], "energy_above_that_mixture_meV_per_atom": 38}, "notes_on_the_results": {"notes": ["The relaxed crystal is itself among the listed phases, one from Alexandria.", "No lower state came from starting with parallel or opposed spins. The first, coarse run had moments, which died in the relaxation."]}, "run_times": {"relaxation_and_ground_state": ["The learned potential PET-MAD, first guess at the structure, which DFT may not use (18 atoms): 12 s on 4 vCPUs (Intel Xeon).", "r²SCAN single point, 2 runs (18 atoms): 24 s (72 k-points, light settings) and 59 s (3×3×3 k-mesh, spin-polarised) on 4 vCPUs (AMD EPYC).", "r²SCAN single point, 10 runs (18 atoms): from 17 s (192 k-points) to 87 s (72 k-points, spin-polarised, light settings) on 16 vCPUs (AMD EPYC), summing to 6.5 min.", "r²SCAN relaxation, 2 runs (18 atoms, 72 k-points, spin-polarised, 7 steps): 85 s to 1.8 min each on 16 vCPUs (AMD EPYC).", "r²SCAN single point with band energies (18 atoms, 96 k-points, bands at 107 k-points): 50 s on 16 vCPUs (AMD EPYC).", "Together these used 2.9 vCPU-hours."]}}